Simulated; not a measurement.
{"material": "amorphous B₀.₅La₀.₅O₀.₉₁N₀.₃₉ on GaN", "family": "amorphous insulators on GaN and silicon carbide", "design": {"channel": "GaN", "host": "B", "guest": "La", "share": 0.5, "nitrogen": 0.3}, "what": "one cell of amorphous B₀.₅La₀.₅O₀.₉₁N₀.₃₉", "formula": "La23B23N18O42", "method": "Quenched from the melt with the learned potential PET-MAD, which also gave the vibrations, and relaxed with its cell in r²SCAN (our DFT code). The gap with vibrations is from one snapshot, so its difference from the gap at rest is noisy. A gap is at Γ. It passes over one filled level for every 20 anions, and up to as many empty ones that are spread over fewer than ten atoms. The optical permittivity is from r²SCAN in VASP.", "check_against_measurements": {"summary": "Barriers for holes were compared with 18 photoemission values from three groups, mostly of simple oxides on GaN. A change of insulator within one group's values was 0.63 eV off, against 1.03 eV for predicting no change, but among the metal oxides alone it was hardly better than predicting no change. Barriers for electrons failed the same check (1.6 eV off, no better than no change), and oxynitrides, the interface's own dipole and the other properties are unchecked.", "properties": {"barrier for holes": {"bar": "missed, with an error in a change of 0.63 eV, where 0.5 was allowed and predicting no change gives 1.03", "least_change_taken_as_resolved": "0.65 eV"}}, "failed": {"barrier for electrons": "an error in a change of 1.63 eV, against a bar of 0.50 and 1.60 for predicting no change"}}, "known_limit": "Against 12 measured cases on GaN and SiC, ten of this method's conduction edges were within about 0.8 eV, as often high as low. MgO's was about 3 eV too low, and that of an oxide of Al and Ti 1.5 eV too high. So a change in the barrier for electrons between insulators was no better than predicting none.", "caveats": ["By our own rule, a cell is partly crystallised if its cations' strongest Bragg peak is over half a perfect crystal's. Glassy ones have 0.15 to 0.4 of it, and some lie between.", "The hybrid's gaps of these glasses can miss those of real films by about 2 eV either way. Silica's is 9.9 eV against a measured 8.9 (Afanas'ev and Stesmans, 2000), and MgO's barriers on GaN are 2.3 eV for holes and 0.1 for electrons, against a measured 1.2 and 2.8 (Supardan and colleagues, 2019)."], "quench_ps": 14.1, "partly_crystallised": false, "density_g_cm3": 4.857, "optical_permittivity_zz": 3.896, "gap_ev": {"r2scan": 3.495, "hse06": 4.486, "dielectric_dependent_pbe0": 5.287, "dielectric_dependent_pbe0_with_vibrations": 5.299}, "cations": {"B": {"anions_around": 2.696, "median_bond_angstrom": 1.388}, "La": {"anions_around": 7.478, "median_bond_angstrom": 2.555}}, "largest_force_left_ev_angstrom": 0.083, "structure_from_learned_potential": {"lattice_angstrom": [[11.571, 0.0, 0.0], [0.0, 11.571, 0.0], [0.0, 0.0, 11.571]], "sites_fractional": [["O", 0.1673, 0.6061, 0.6733], ["O", 0.6987, 0.2404, 0.3754], ["O", 0.7379, 0.0606, 0.5575], ["La", 0.9059, 0.7634, 0.8297], ["N", 0.091, 0.8492, 0.885], ["O", 0.0272, 0.411, 0.015], ["La", 0.3955, 0.9004, 0.4481], ["La", 0.1448, 0.4525, 0.1789], ["B", 0.4162, 0.7903, 0.6672], ["O", 0.7646, 0.0044, 0.1958], ["B", 0.8497, 0.9599, 0.1254], ["O", 0.637, 0.037, 0.8972], ["N", 0.5803, 0.6025, 0.8017], ["La", 0.5671, 0.9715, 0.1979], ["La", 0.6146, 0.3218, 0.199], ["O", 0.3166, 0.2821, 0.8392], ["B", 0.3182, 0.934, 0.0386], ["La", 0.0859, 0.1154, 0.622], ["O", 0.4201, 0.8491, 0.2649], ["O", 0.406, 0.3266, 0.3119], ["B", 0.9813, 0.8524, 0.616], ["B", 0.395, 0.4404, 0.2764], ["B", 0.8533, 0.2165, 0.0279], ["La", 0.3833, 0.4167, 0.9844], ["N", 0.8458, 0.8601, 0.0469], ["N", 0.3239, 0.5286, 0.3264], ["B", 0.0412, 0.4558, 0.902], ["O", 0.008, 0.6582, 0.0999], ["O", 0.4583, 0.4648, 0.1755], ["N", 0.8088, 0.2579, 0.1235], ["B", 0.3536, 0.0356, 0.694], ["O", 0.0163, 0.0321, 0.428], ["O", 0.9869, 0.5602, 0.8773], ["O", 0.386, 0.472, 0.5286], ["La", 0.8802, 0.1617, 0.2899], ["N", 0.0189, 0.9288, 0.6933], ["B", 0.1483, 0.2802, 0.4085], ["N", 0.9668, 0.5519, 0.2779], ["O", 0.7699, 0.4799, 0.2304], ["B", 0.2538, 0.6716, 0.6195], ["N", 0.118, 0.2561, 0.3029], ["O", 0.4325, 0.9552, 0.0173], ["O", 0.9618, 0.4649, 0.5341], ["La", 0.301, 0.1501, 0.2098], ["B", 0.6183, 0.6412, 0.3628], ["B", 0.6888, 0.2973, 0.4812], ["B", 0.6701, 0.3439, 0.8934], ["N", 0.3066, 0.0639, 0.5944], ["O", 0.5872, 0.3514, 0.9811], ["N", 0.5163, 0.8311, 0.6369], ["La", 0.4088, 0.6833, 0.1626], ["O", 0.4108, 0.0857, 0.3633], ["B", 0.0863, 0.9402, 0.8044], ["La", 0.2491, 0.416, 0.6955], ["O", 0.2467, 0.3015, 0.0812], ["O", 0.1843, 0.2939, 0.5144], ["La", 0.8896, 0.4029, 0.7227], ["La", 0.4903, 0.1527, 0.923], ["N", 0.7723, 0.3724, 0.5359], ["O", 0.4357, 0.6808, 0.937], ["O", 0.6337, 0.826, 0.0636], ["O", 0.9016, 0.1782, 0.9356], ["La", 0.0772, 0.8683, 0.0994], ["B", 0.7409, 0.7932, 0.024], ["O", 0.2403, 0.0244, 0.0555], ["O", 0.7735, 0.6175, 0.7377], ["O", 0.3814, 0.5315, 0.808], ["O", 0.4064, 0.0124, 0.788], ["La", 0.7137, 0.7992, 0.5695], ["O", 0.2783, 0.8211, 0.052], ["B", 0.3295, 0.5517, 0.4511], ["La", 0.5622, 0.8564, 0.8667], ["N", 0.3088, 0.7562, 0.6937], ["La", 0.1283, 0.2177, 0.9342], ["O", 0.4982, 0.1675, 0.1289], ["O", 0.7659, 0.4141, 0.8947], ["O", 0.8915, 0.3766, 0.3605], ["La", 0.0586, 0.636, 0.4628], ["La", 0.5918, 0.494, 0.6138], ["O", 0.1865, 0.969, 0.3073], ["N", 0.0871, 0.3842, 0.8125], ["B", 0.0999, 0.9985, 0.3655], ["N", 0.7428, 0.6924, 0.9381], ["La", 0.4063, 0.2292, 0.491], ["O", 0.6552, 0.2641, 0.807], ["O", 0.0503, 0.7454, 0.2813], ["O", 0.5924, 0.6601, 0.2584], ["O", 0.129, 0.0531, 0.8142], ["O", 0.5833, 0.2947, 0.5385], ["B", 0.4692, 0.6076, 0.8488], ["B", 0.875, 0.4061, 0.478], ["La", 0.2234, 0.691, 0.8848], ["B", 0.6964, 0.6363, 0.8306], ["O", 0.9333, 0.2077, 0.6879], ["B", 0.0007, 0.6583, 0.2187], ["N", 0.6115, 0.9419, 0.4186], ["La", 0.8444, 0.5288, 0.0455], ["O", 0.9557, 0.0204, 0.1449], ["N", 0.6431, 0.6269, 0.4732], ["O", 0.2564, 0.5581, 0.052], ["La", 0.7817, 0.0867, 0.768], ["B", 0.6702, 0.0151, 0.4822], ["O", 0.7531, 0.8789, 0.7531], ["B", 0.8716, 0.4741, 0.288], ["N", 0.2759, 0.6558, 0.4976], ["N", 0.9328, 0.7719, 0.5534]]}, "structure_after_r2scan": {"lattice_angstrom": [[11.402, -0.437, -0.031], [-0.437, 11.74, -0.155], [-0.031, -0.155, 11.173]], "sites_fractional": [["O", 0.1481, 0.6742, 0.6607], ["O", 0.6778, 0.2699, 0.3908], ["O", 0.7931, 0.1129, 0.5491], ["La", 0.8974, 0.7567, 0.7925], ["N", 0.0715, 0.8539, 0.8841], ["O", 0.9935, 0.4199, 0.0081], ["La", 0.2988, 0.884, 0.384], ["La", 0.168, 0.4669, 0.1559], ["B", 0.4375, 0.7659, 0.6054], ["O", 0.7486, 0.903, 0.3061], ["B", 0.8367, 0.8944, 0.2268], ["O", 0.6278, 0.0468, 0.8853], ["N", 0.5568, 0.5833, 0.8546], ["La", 0.57, 0.982, 0.2131], ["La", 0.6173, 0.3156, 0.1701], ["O", 0.2472, 0.279, 0.7538], ["B", 0.3276, 0.9182, 0.0535], ["La", 0.1268, 0.1346, 0.6309], ["O", 0.4519, 0.8194, 0.2827], ["O", 0.4224, 0.3225, 0.3047], ["B", 0.9712, 0.8906, 0.6095], ["B", 0.4108, 0.4304, 0.2566], ["B", 0.8257, 0.1309, 0.073], ["La", 0.3759, 0.4181, 0.9276], ["N", 0.8422, 0.8232, 0.1199], ["N", 0.339, 0.5181, 0.3007], ["B", 0.0421, 0.4902, 0.9178], ["O", 0.0641, 0.6635, 0.0974], ["O", 0.469, 0.4494, 0.1478], ["N", 0.7579, 0.1438, 0.1666], ["B", 0.3569, 0.9969, 0.6592], ["O", 0.0119, 0.076, 0.43], ["O", 0.9703, 0.5765, 0.8816], ["O", 0.387, 0.4978, 0.5164], ["La", 0.8707, 0.2003, 0.3428], ["N", 0.0083, 0.9601, 0.7], ["B", 0.137, 0.2913, 0.3795], ["N", 0.9768, 0.5628, 0.2625], ["O", 0.8319, 0.3989, 0.2225], ["B", 0.2357, 0.6861, 0.5749], ["N", 0.1021, 0.2797, 0.268], ["O", 0.4447, 0.9313, 0.0259], ["O", 0.9802, 0.474, 0.5999], ["La", 0.2867, 0.1651, 0.2001], ["B", 0.6868, 0.6116, 0.3326], ["B", 0.6821, 0.3301, 0.5008], ["B", 0.6592, 0.3257, 0.9029], ["N", 0.3057, 0.0428, 0.5674], ["O", 0.5441, 0.3032, 0.9364], ["N", 0.5475, 0.7522, 0.6347], ["La", 0.457, 0.6751, 0.1394], ["O", 0.3955, 0.0535, 0.3209], ["B", 0.0789, 0.9548, 0.8153], ["La", 0.2068, 0.4534, 0.6519], ["O", 0.2537, 0.3028, 0.0491], ["O", 0.1733, 0.2952, 0.4894], ["La", 0.8578, 0.4085, 0.7667], ["La", 0.4496, 0.1108, 0.9242], ["N", 0.7851, 0.3843, 0.5579], ["O", 0.4121, 0.7292, 0.8825], ["O", 0.6264, 0.8165, 0.0756], ["O", 0.8978, 0.1213, 0.9853], ["La", 0.0715, 0.8811, 0.0993], ["B", 0.7371, 0.7812, 0.0532], ["O", 0.265, 0.0154, 0.0542], ["O", 0.7463, 0.5875, 0.7638], ["O", 0.3637, 0.5599, 0.7684], ["O", 0.4122, 0.971, 0.7535], ["La", 0.7072, 0.8349, 0.5115], ["O", 0.2723, 0.8148, 0.0806], ["B", 0.3198, 0.5421, 0.4267], ["La", 0.5804, 0.8552, 0.8508], ["N", 0.3257, 0.7797, 0.5786], ["La", 0.0958, 0.2489, 0.9121], ["O", 0.4943, 0.1565, 0.1244], ["O", 0.7285, 0.4039, 0.972], ["O", 0.9406, 0.4132, 0.4038], ["La", 0.0116, 0.6439, 0.4702], ["La", 0.5729, 0.5407, 0.6122], ["O", 0.1458, 0.9983, 0.2885], ["N", 0.1477, 0.4682, 0.8636], ["B", 0.036, 0.014, 0.3312], ["N", 0.7468, 0.7011, 0.9476], ["La", 0.4561, 0.1846, 0.4735], ["O", 0.7061, 0.2704, 0.8073], ["O", 0.081, 0.753, 0.2928], ["O", 0.6719, 0.592, 0.219], ["O", 0.137, 0.0605, 0.84], ["O", 0.5769, 0.3363, 0.5606], ["B", 0.4479, 0.6295, 0.8328], ["B", 0.8973, 0.4213, 0.5215], ["La", 0.205, 0.687, 0.8886], ["B", 0.679, 0.6233, 0.8625], ["O", 0.9674, 0.237, 0.7473], ["B", 0.0418, 0.6642, 0.2186], ["N", 0.5881, 0.0263, 0.4799], ["La", 0.8484, 0.5593, 0.0719], ["O", 0.9425, 0.9735, 0.2502], ["N", 0.7002, 0.6314, 0.4485], ["O", 0.3026, 0.5698, 0.0377], ["La", 0.8018, 0.0885, 0.7781], ["B", 0.6886, 0.0774, 0.5143], ["O", 0.7559, 0.8893, 0.7358], ["B", 0.9122, 0.4588, 0.2914], ["N", 0.223, 0.6063, 0.4738], ["N", 0.9199, 0.8061, 0.5443]]}, "run_times": ["r²SCAN and HSE06 on the channel's crystal in our DFT code (4 atoms): 11 s on 16 vCPUs (Intel Xeon).", "melt, quench and vibrations of the glass with PET-MAD, 6 runs (106 atoms): 2,447 to 2,637 s each on 4 vCPUs (AMD EPYC).", "r²SCAN relaxation of the glass in our DFT code, 6 runs (106 atoms): 281 to 1,489 s each on 16 vCPUs (AMD EPYC, Intel Xeon).", "levels of the glass in our DFT code, once with HSE06 and twice with dielectric-dependent PBE0, 6 runs (106 atoms): 204 to 820 s each on 16 vCPUs (AMD EPYC, Intel Xeon).", "melt and quench of the insulator on the channel with PET-MAD, 10 runs (291 atoms): 855 to 1,903 s each on 16 vCPUs (AMD EPYC, Intel Xeon).", "r²SCAN relaxation of the stack in our DFT code, 10 runs (381 atoms): 616 to 1,017 s each on 16 vCPUs (AMD EPYC, Intel Xeon)."]}